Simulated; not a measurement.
{"material": "amorphous Sc₀.₆La₀.₄O₁.₅ on GaN", "family": "amorphous insulators on GaN and silicon carbide", "design": {"channel": "GaN", "host": "Sc", "guest": "La", "share": 0.4, "nitrogen": 0}, "what": "one periodic stack of amorphous Sc₀.₆La₀.₄O₁.₅ and GaN(0001), with two interfaces", "formula": "Ga120La17Sc25H18N120O72", "method": "Quenched from the melt with the learned potential PET-MAD, and partly relaxed in r²SCAN with the channel's inner planes held. The barriers use this stack's line-up, HSE06 edges for the channel, and dielectric-dependent PBE0 edges for the vibrating glass. The channel is two mirrored halves, whose backs are capped with hydrogen and face each other across a gap.", "check_against_measurements": {"summary": "Barriers for holes were compared with 18 photoemission values from three groups, mostly of simple oxides on GaN. A change of insulator within one group's values was 0.63 eV off, against 1.03 eV for predicting no change, but among the metal oxides alone it was hardly better than predicting no change. Barriers for electrons failed the same check (1.6 eV off, no better than no change), and oxynitrides, the interface's own dipole and the other properties are unchecked.", "properties": {"barrier for holes": {"bar": "missed, with an error in a change of 0.63 eV, where 0.5 was allowed and predicting no change gives 1.03", "least_change_taken_as_resolved": "0.65 eV"}}, "failed": {"barrier for electrons": "an error in a change of 1.63 eV, against a bar of 0.50 and 1.60 for predicting no change"}}, "known_limit": "Against 12 measured cases on GaN and SiC, ten of this method's conduction edges were within about 0.8 eV, as often high as low. MgO's was about 3 eV too low, and that of an oxide of Al and Ti 1.5 eV too high. So a change in the barrier for electrons between insulators was no better than predicting none.", "caveats": ["By our own rule, a cell is partly crystallised if its cations' strongest Bragg peak is over half a perfect crystal's. Glassy ones have 0.15 to 0.4 of it, and some lie between.", "The hybrid's gaps of these glasses can miss those of real films by about 2 eV either way. Silica's is 9.9 eV against a measured 8.9 (Afanas'ev and Stesmans, 2000), and MgO's barriers on GaN are 2.3 eV for holes and 0.1 for electrons, against a measured 1.2 and 2.8 (Supardan and colleagues, 2019)."], "quench_ps": 13.8, "partly_crystallised": false, "strongest_bragg_peak_of_the_cations": 0.327, "barriers_ev": {"electrons": 2.196, "holes": 0.272}, "r2scan_gap_at_one_k_point_ev": 2.007, "largest_force_left_ev_angstrom": 0.116, "structure_from_learned_potential": {"lattice_angstrom": [[9.567, 5.524, 0.0], [-9.567, 5.524, 0.0], [0.0, 0.0, 47.375]], "sites_fractional": [["Ga", 0.0044, 0.5094, 0.5936], ["Ga", 0.1748, 0.8385, 0.5934], ["Ga", 0.9959, 0.9999, 0.5927], ["Ga", 0.1675, 0.3328, 0.5928], ["Ga", 0.3337, 0.6614, 0.5917], ["Ga", 0.3403, 0.1683, 0.593], ["Ga", 0.5021, 0.5002, 0.593], ["Ga", 0.6661, 0.8329, 0.5828], ["Ga", 0.5047, 0.0018, 0.5923], ["Ga", 0.6729, 0.3449, 0.5935], ["Ga", 0.8427, 0.6733, 0.5926], ["Ga", 0.8317, 0.1725, 0.5927], ["N", 0.1713, 0.6699, 0.5789], ["N", 0.3389, 0.0021, 0.5787], ["N", 0.1681, 0.1661, 0.5801], ["N", 0.3349, 0.4961, 0.5785], ["N", 0.4983, 0.8319, 0.5778], ["N", 0.5034, 0.3367, 0.5789], ["N", 0.6706, 0.6671, 0.5788], ["N", 0.8311, 0.0048, 0.578], ["N", 0.6676, 0.1736, 0.5793], ["N", 0.839, 0.5059, 0.5786], ["N", 0.0068, 0.8394, 0.579], ["N", 0.002, 0.3377, 0.58], ["Ga", 0.1665, 0.667, 0.5377], ["Ga", 0.3335, 0.0001, 0.5377], ["Ga", 0.1676, 0.167, 0.5382], ["Ga", 0.3334, 0.499, 0.5374], ["Ga", 0.4972, 0.8333, 0.5362], ["Ga", 0.5004, 0.3332, 0.5378], ["Ga", 0.6671, 0.6637, 0.5365], ["Ga", 0.8357, 0.0032, 0.5363], ["Ga", 0.6667, 0.1681, 0.5379], ["Ga", 0.8341, 0.5001, 0.5376], ["Ga", 0.0015, 0.8341, 0.5378], ["Ga", 0.0007, 0.3347, 0.5381], ["N", 0.0, 0.5, 0.5239], ["N", 0.1667, 0.8333, 0.5239], ["N", 0.0, 0.0, 0.5239], ["N", 0.1667, 0.3333, 0.5239], ["N", 0.3333, 0.6667, 0.5239], ["N", 0.3333, 0.1667, 0.5239], ["N", 0.5, 0.5, 0.5239], ["N", 0.6667, 0.8333, 0.5239], ["N", 0.5, 0.0, 0.5239], ["N", 0.6667, 0.3333, 0.5239], ["N", 0.8333, 0.6667, 0.5239], ["N", 0.8333, 0.1667, 0.5239], ["Ga", 0.0, 0.5, 0.4826], ["Ga", 0.1667, 0.8333, 0.4826], ["Ga", 0.0, 0.0, 0.4826], ["Ga", 0.1667, 0.3333, 0.4826], ["Ga", 0.3333, 0.6667, 0.4826], ["Ga", 0.3333, 0.1667, 0.4826], ["Ga", 0.5, 0.5, 0.4826], ["Ga", 0.6667, 0.8333, 0.4826], ["Ga", 0.5, 0.0, 0.4826], ["Ga", 0.6667, 0.3333, 0.4826], ["Ga", 0.8333, 0.6667, 0.4826], ["Ga", 0.8333, 0.1667, 0.4826], ["N", 0.1667, 0.6667, 0.4691], ["N", 0.3333, 1.0, 0.4691], ["N", 0.1667, 0.1667, 0.4691], ["N", 0.3333, 0.5, 0.4691], ["N", 0.5, 0.8333, 0.4691], ["N", 0.5, 0.3333, 0.4691], ["N", 0.6667, 0.6667, 0.4691], ["N", 0.8333, 1.0, 0.4691], ["N", 0.6667, 0.1667, 0.4691], ["N", 0.8333, 0.5, 0.4691], ["N", 0.0, 0.8333, 0.4691], ["N", 1.0, 0.3333, 0.4691], ["Ga", 0.1667, 0.6667, 0.4278], ["Ga", 0.3333, 1.0, 0.4278], ["Ga", 0.1667, 0.1667, 0.4278], ["Ga", 0.3333, 0.5, 0.4278], ["Ga", 0.5, 0.8333, 0.4278], ["Ga", 0.5, 0.3333, 0.4278], ["Ga", 0.6667, 0.6667, 0.4278], ["Ga", 0.8333, 1.0, 0.4278], ["Ga", 0.6667, 0.1667, 0.4278], ["Ga", 0.8333, 0.5, 0.4278], ["Ga", 0.0, 0.8333, 0.4278], ["Ga", 1.0, 0.3333, 0.4278], ["N", 0.0, 0.5, 0.4143], ["N", 0.1667, 0.8333, 0.4143], ["N", 0.0, 0.0, 0.4143], ["N", 0.1667, 0.3333, 0.4143], ["N", 0.3333, 0.6667, 0.4143], ["N", 0.3333, 0.1667, 0.4143], ["N", 0.5, 0.5, 0.4143], ["N", 0.6667, 0.8333, 0.4143], ["N", 0.5, 0.0, 0.4143], ["N", 0.6667, 0.3333, 0.4143], ["N", 0.8333, 0.6667, 0.4143], ["N", 0.8333, 0.1667, 0.4143], ["Ga", 0.0, 0.5, 0.373], ["Ga", 0.1667, 0.8333, 0.373], ["Ga", 0.0, 0.0, 0.373], ["Ga", 0.1667, 0.3333, 0.373], ["Ga", 0.3333, 0.6667, 0.373], ["Ga", 0.3333, 0.1667, 0.373], ["Ga", 0.5, 0.5, 0.373], ["Ga", 0.6667, 0.8333, 0.373], ["Ga", 0.5, 0.0, 0.373], ["Ga", 0.6667, 0.3333, 0.373], ["Ga", 0.8333, 0.6667, 0.373], ["Ga", 0.8333, 0.1667, 0.373], ["N", 0.1667, 0.6667, 0.3595], ["N", 0.3333, 1.0, 0.3595], ["N", 0.1667, 0.1667, 0.3595], ["N", 0.3333, 0.5, 0.3595], ["N", 0.5, 0.8333, 0.3595], ["N", 0.5, 0.3333, 0.3595], ["N", 0.6667, 0.6667, 0.3595], ["N", 0.8333, 1.0, 0.3595], ["N", 0.6667, 0.1667, 0.3595], ["N", 0.8333, 0.5, 0.3595], ["N", 0.0, 0.8333, 0.3595], ["N", 1.0, 0.3333, 0.3595], ["H", 0.3333, 1.0, 0.3379], ["H", 0.1667, 0.1667, 0.3379], ["H", 0.3333, 0.5, 0.3379], ["H", 0.5, 0.8333, 0.3379], ["H", 0.6667, 0.6667, 0.3379], ["H", 0.6667, 0.1667, 0.3379], ["H", 0.8333, 0.5, 0.3379], ["H", 0.0, 0.8333, 0.3379], ["H", 1.0, 0.3333, 0.3379], ["Ga", 0.9999, 0.4985, 0.0014], ["Ga", 0.1706, 0.8348, 0.9994], ["Ga", 0.0036, 0.0005, 0.0072], ["Ga", 0.1689, 0.3342, 0.9996], ["Ga", 0.3335, 0.6645, 0.0013], ["Ga", 0.3403, 0.1678, 0.9956], ["Ga", 0.4961, 0.4955, 0.9987], ["Ga", 0.6662, 0.8307, 0.0076], ["Ga", 0.5047, 0.0043, 0.9997], ["Ga", 0.6689, 0.333, 0.9984], ["Ga", 0.8365, 0.6625, 0.0015], ["Ga", 0.8364, 0.1684, 0.0], ["N", 0.1668, 0.668, 0.0141], ["N", 0.335, 0.0018, 0.0126], ["N", 0.172, 0.1668, 0.0123], ["N", 0.3348, 0.4996, 0.0144], ["N", 0.5016, 0.835, 0.0139], ["N", 0.5013, 0.3315, 0.0126], ["N", 0.6675, 0.6639, 0.0134], ["N", 0.8348, 0.9984, 0.0141], ["N", 0.6695, 0.1669, 0.0138], ["N", 0.8326, 0.4957, 0.0147], ["N", 0.0033, 0.8334, 0.0139], ["N", 0.0036, 0.3329, 0.0143], ["Ga", 0.1662, 0.6667, 0.055], ["Ga", 0.3335, 0.0011, 0.054], ["Ga", 0.1707, 0.1696, 0.0549], ["Ga", 0.3339, 0.4999, 0.0549], ["Ga", 0.4981, 0.8339, 0.0557], ["Ga", 0.5004, 0.3324, 0.0538], ["Ga", 0.666, 0.6636, 0.0555], ["Ga", 0.8337, 0.0018, 0.0565], ["Ga", 0.6668, 0.1674, 0.0546], ["Ga", 0.8327, 0.4977, 0.0552], ["Ga", 0.001, 0.8317, 0.0557], ["Ga", 0.001, 0.3338, 0.0549], ["N", 0.0, 0.5, 0.0683], ["N", 0.1667, 0.8333, 0.0683], ["N", 0.0, 0.0, 0.0683], ["N", 0.1667, 0.3333, 0.0683], ["N", 0.3333, 0.6667, 0.0683], ["N", 0.3333, 0.1667, 0.0683], ["N", 0.5, 0.5, 0.0683], ["N", 0.6667, 0.8333, 0.0683], ["N", 0.5, 0.0, 0.0683], ["N", 0.6667, 0.3333, 0.0683], ["N", 0.8333, 0.6667, 0.0683], ["N", 0.8333, 0.1667, 0.0683], ["Ga", 0.0, 0.5, 0.1096], ["Ga", 0.1667, 0.8333, 0.1096], ["Ga", 0.0, 0.0, 0.1096], ["Ga", 0.1667, 0.3333, 0.1096], ["Ga", 0.3333, 0.6667, 0.1096], ["Ga", 0.3333, 0.1667, 0.1096], ["Ga", 0.5, 0.5, 0.1096], ["Ga", 0.6667, 0.8333, 0.1096], ["Ga", 0.5, 0.0, 0.1096], ["Ga", 0.6667, 0.3333, 0.1096], ["Ga", 0.8333, 0.6667, 0.1096], ["Ga", 0.8333, 0.1667, 0.1096], ["N", 0.1667, 0.6667, 0.1232], ["N", 0.3333, 1.0, 0.1232], ["N", 0.1667, 0.1667, 0.1232], ["N", 0.3333, 0.5, 0.1232], ["N", 0.5, 0.8333, 0.1232], ["N", 0.5, 0.3333, 0.1232], ["N", 0.6667, 0.6667, 0.1232], ["N", 0.8333, 1.0, 0.1232], ["N", 0.6667, 0.1667, 0.1232], ["N", 0.8333, 0.5, 0.1232], ["N", 0.0, 0.8333, 0.1232], ["N", 1.0, 0.3333, 0.1232], ["Ga", 0.1667, 0.6667, 0.1645], ["Ga", 0.3333, 1.0, 0.1645], ["Ga", 0.1667, 0.1667, 0.1645], ["Ga", 0.3333, 0.5, 0.1645], ["Ga", 0.5, 0.8333, 0.1645], ["Ga", 0.5, 0.3333, 0.1645], ["Ga", 0.6667, 0.6667, 0.1645], ["Ga", 0.8333, 1.0, 0.1645], ["Ga", 0.6667, 0.1667, 0.1645], ["Ga", 0.8333, 0.5, 0.1645], ["Ga", 0.0, 0.8333, 0.1645], ["Ga", 1.0, 0.3333, 0.1645], ["N", 0.0, 0.5, 0.178], ["N", 0.1667, 0.8333, 0.178], ["N", 0.0, 0.0, 0.178], ["N", 0.1667, 0.3333, 0.178], ["N", 0.3333, 0.6667, 0.178], ["N", 0.3333, 0.1667, 0.178], ["N", 0.5, 0.5, 0.178], ["N", 0.6667, 0.8333, 0.178], ["N", 0.5, 0.0, 0.178], ["N", 0.6667, 0.3333, 0.178], ["N", 0.8333, 0.6667, 0.178], ["N", 0.8333, 0.1667, 0.178], ["Ga", 0.0, 0.5, 0.2193], ["Ga", 0.1667, 0.8333, 0.2193], ["Ga", 0.0, 0.0, 0.2193], ["Ga", 0.1667, 0.3333, 0.2193], ["Ga", 0.3333, 0.6667, 0.2193], ["Ga", 0.3333, 0.1667, 0.2193], ["Ga", 0.5, 0.5, 0.2193], ["Ga", 0.6667, 0.8333, 0.2193], ["Ga", 0.5, 0.0, 0.2193], ["Ga", 0.6667, 0.3333, 0.2193], ["Ga", 0.8333, 0.6667, 0.2193], ["Ga", 0.8333, 0.1667, 0.2193], ["N", 0.1667, 0.6667, 0.2328], ["N", 0.3333, 1.0, 0.2328], ["N", 0.1667, 0.1667, 0.2328], ["N", 0.3333, 0.5, 0.2328], ["N", 0.5, 0.8333, 0.2328], ["N", 0.5, 0.3333, 0.2328], ["N", 0.6667, 0.6667, 0.2328], ["N", 0.8333, 1.0, 0.2328], ["N", 0.6667, 0.1667, 0.2328], ["N", 0.8333, 0.5, 0.2328], ["N", 0.0, 0.8333, 0.2328], ["N", 1.0, 0.3333, 0.2328], ["H", 0.3333, 1.0, 0.2543], ["H", 0.1667, 0.1667, 0.2543], ["H", 0.3333, 0.5, 0.2543], ["H", 0.5, 0.8333, 0.2543], ["H", 0.6667, 0.6667, 0.2543], ["H", 0.6667, 0.1667, 0.2543], ["H", 0.8333, 0.5, 0.2543], ["H", 0.0, 0.8333, 0.2543], ["H", 1.0, 0.3333, 0.2543], ["O", 0.5134, 0.5093, 0.6322], ["O", 0.6906, 0.2046, 0.9106], ["O", 0.0138, 0.5237, 0.6333], ["O", 0.5916, 0.3985, 0.6875], ["O", 0.3799, 0.778, 0.7363], ["La", 0.1531, 0.0976, 0.6587], ["O", 0.0308, 0.8054, 0.7956], ["Sc", 0.7656, 0.4811, 0.7159], ["O", 0.5997, 0.8166, 0.8341], ["O", 0.6097, 0.5812, 0.8482], ["O", 0.859, 0.6147, 0.6852], ["O", 0.1332, 0.3123, 0.806], ["O", 0.0468, 0.9271, 0.861], ["Sc", 0.8084, 0.8063, 0.7638], ["O", 0.0661, 0.8804, 0.6812], ["O", 0.7323, 0.6377, 0.7926], ["Sc", 0.2699, 0.3688, 0.7728], ["Sc", 0.0224, 0.702, 0.6557], ["Sc", 0.177, 0.4983, 0.9409], ["O", 0.4344, 0.458, 0.741], ["O", 0.3712, 0.0978, 0.6996], ["O", 0.2107, 0.0855, 0.8135], ["O", 0.3538, 0.1763, 0.9563], ["Sc", 0.41, 0.2956, 0.7131], ["O", 0.2517, 0.6738, 0.853], ["Sc", 0.4275, 0.7775, 0.7758], ["O", 0.9325, 0.7346, 0.9104], ["Sc", 0.0125, 0.6656, 0.9388], ["La", 0.4534, 0.8802, 0.8609], ["O", 0.9223, 0.9969, 0.7813], ["La", 0.8154, 0.2367, 0.8685], ["O", 0.8295, 0.1836, 0.6321], ["O", 0.8563, 0.6805, 0.6311], ["O", 0.9394, 0.5217, 0.7427], ["O", 0.3617, 0.6069, 0.6854], ["O", 0.0332, 0.3833, 0.8532], ["Sc", 0.9186, 0.3688, 0.7693], ["La", 0.5432, 0.1817, 0.6578], ["O", 0.7466, 0.3981, 0.7861], ["O", 0.7321, 0.6138, 0.7373], ["O", 0.6931, 0.7347, 0.6768], ["Sc", 0.6049, 0.4509, 0.7679], ["O", 0.6174, 0.7045, 0.8979], ["La", 0.78, 0.8054, 0.8628], ["Sc", 0.5193, 0.1579, 0.9342], ["O", 0.6079, 0.7783, 0.7763], ["O", 0.4958, 0.3904, 0.9065], ["O", 0.6778, 0.3218, 0.9596], ["O", 0.3517, 0.6439, 0.6297], ["Sc", 0.5461, 0.6144, 0.811], ["O", 0.341, 0.9638, 0.8376], ["O", 0.9362, 0.0284, 0.6874], ["Sc", 0.6891, 0.5504, 0.6549], ["Sc", 0.1717, 0.5137, 0.8817], ["Sc", 0.1419, 0.8942, 0.8296], ["O", 0.3091, 0.0108, 0.7637], ["O", 0.494, 0.0019, 0.9612], ["Sc", 0.3359, 0.8312, 0.9401], ["O", 0.0256, 0.5246, 0.7996], ["O", 0.5277, 0.9887, 0.6305], ["O", 0.7924, 0.167, 0.7574], ["La", 0.6786, 0.5812, 0.9303], ["O", 0.184, 0.6717, 0.9167], ["O", 0.9992, 0.4931, 0.9623], ["O", 0.2923, 0.3174, 0.6837], ["O", 0.8572, 0.6583, 0.9642], ["O", 0.1944, 0.1751, 0.9025], ["O", 0.5968, 0.0143, 0.6892], ["O", 0.3275, 0.6722, 0.9632], ["O", 0.5845, 0.3011, 0.7387], ["La", 0.964, 0.1326, 0.7315], ["O", 0.3828, 0.9794, 0.909], ["La", 0.1555, 0.9637, 0.9046], ["Sc", 0.8443, 0.3011, 0.9399], ["O", 0.3545, 0.1609, 0.6316], ["La", 0.1528, 0.5235, 0.7138], ["La", 0.1233, 0.199, 0.8471], ["O", 0.6805, 0.3762, 0.6321], ["Sc", 0.8793, 0.8174, 0.7002], ["O", 0.7641, 0.8775, 0.7285], ["La", 0.5607, 0.0722, 0.7346], ["Sc", 0.1264, 0.0136, 0.7739], ["Sc", 0.9931, 0.3481, 0.6486], ["La", 0.4606, 0.14, 0.8048], ["O", 0.8498, 0.1612, 0.9627], ["O", 0.0035, 0.8762, 0.7393], ["O", 0.3463, 0.5868, 0.7946], ["Sc", 0.1736, 0.5032, 0.8209], ["O", 0.9569, 0.9998, 0.6301], ["O", 0.1607, 0.7023, 0.6871], ["O", 0.6328, 0.1144, 0.8368], ["O", 0.2937, 0.4488, 0.8552], ["O", 0.1915, 0.8338, 0.6322], ["Sc", 0.345, 0.476, 0.6537], ["La", 0.5468, 0.6809, 0.718], ["Sc", 0.464, 0.5145, 0.879], ["O", 0.496, 0.4934, 0.9609], ["O", 0.8695, 0.065, 0.8536], ["La", 0.7383, 0.0186, 0.8043], ["O", 0.0024, 0.3883, 0.9111], ["O", 0.1617, 0.3351, 0.6331], ["Sc", 0.3231, 0.324, 0.932], ["O", 0.3013, 0.4886, 0.9109], ["O", 0.4526, 0.3955, 0.7962], ["O", 0.1699, 0.834, 0.9597], ["O", 0.093, 0.3729, 0.7519], ["O", 0.9897, 0.3341, 0.6897], ["La", 0.365, 0.8045, 0.6594], ["Sc", 0.9086, 0.6031, 0.7848], ["La", 0.2027, 0.8851, 0.7201], ["O", 0.5262, 0.9832, 0.7842], ["O", 0.189, 0.3445, 0.9615], ["O", 0.1952, 0.1881, 0.7497], ["La", 0.7572, 0.9719, 0.6573]]}, "structure_after_r2scan": {"lattice_angstrom": [[9.567, 5.524, 0.0], [-9.567, 5.524, 0.0], [0.0, 0.0, 47.375]], "sites_fractional": [["Ga", 0.0016, 0.5078, 0.5934], ["Ga", 0.1716, 0.8367, 0.5935], ["Ga", 0.9936, 0.9987, 0.5928], ["Ga", 0.1645, 0.332, 0.5927], ["Ga", 0.3315, 0.6611, 0.5918], ["Ga", 0.3364, 0.1668, 0.5929], ["Ga", 0.499, 0.4985, 0.5928], ["Ga", 0.665, 0.8324, 0.5834], ["Ga", 0.5017, 0.0006, 0.5924], ["Ga", 0.6697, 0.3427, 0.5936], ["Ga", 0.8395, 0.6711, 0.5925], ["Ga", 0.8291, 0.1705, 0.5925], ["N", 0.169, 0.6688, 0.5787], ["N", 0.336, 0.0007, 0.5785], ["N", 0.1654, 0.1655, 0.5797], ["N", 0.3325, 0.4956, 0.5783], ["N", 0.497, 0.8311, 0.5777], ["N", 0.5007, 0.3352, 0.5786], ["N", 0.6681, 0.666, 0.5786], ["N", 0.8295, 0.0039, 0.5777], ["N", 0.6653, 0.172, 0.579], ["N", 0.836, 0.5041, 0.5784], ["N", 0.004, 0.8377, 0.5789], ["N", 0.9994, 0.3365, 0.5796], ["Ga", 0.1662, 0.6669, 0.5379], ["Ga", 0.3331, 0.9999, 0.5379], ["Ga", 0.1673, 0.1669, 0.5383], ["Ga", 0.333, 0.4988, 0.5376], ["Ga", 0.4971, 0.8333, 0.5365], ["Ga", 0.5001, 0.3329, 0.5379], ["Ga", 0.6669, 0.6638, 0.5368], ["Ga", 0.8352, 0.003, 0.5365], ["Ga", 0.6663, 0.1681, 0.5381], ["Ga", 0.8337, 0.4998, 0.5378], ["Ga", 0.0013, 0.834, 0.538], ["Ga", 0.0004, 0.3346, 0.5382], ["N", 0.0, 0.5, 0.5239], ["N", 0.1667, 0.8333, 0.5239], ["N", 0.0, 0.0, 0.5239], ["N", 0.1667, 0.3333, 0.5239], ["N", 0.3333, 0.6667, 0.5239], ["N", 0.3333, 0.1667, 0.5239], ["N", 0.5, 0.5, 0.5239], ["N", 0.6667, 0.8333, 0.5239], ["N", 0.5, 0.0, 0.5239], ["N", 0.6667, 0.3333, 0.5239], ["N", 0.8333, 0.6667, 0.5239], ["N", 0.8333, 0.1667, 0.5239], ["Ga", 0.0, 0.5, 0.4826], ["Ga", 0.1667, 0.8333, 0.4826], ["Ga", 0.0, 0.0, 0.4826], ["Ga", 0.1667, 0.3333, 0.4826], ["Ga", 0.3333, 0.6667, 0.4826], ["Ga", 0.3333, 0.1667, 0.4826], ["Ga", 0.5, 0.5, 0.4826], ["Ga", 0.6667, 0.8333, 0.4826], ["Ga", 0.5, 0.0, 0.4826], ["Ga", 0.6667, 0.3333, 0.4826], ["Ga", 0.8333, 0.6667, 0.4826], ["Ga", 0.8333, 0.1667, 0.4826], ["N", 0.1667, 0.6667, 0.4691], ["N", 0.3333, 1.0, 0.4691], ["N", 0.1667, 0.1667, 0.4691], ["N", 0.3333, 0.5, 0.4691], ["N", 0.5, 0.8333, 0.4691], ["N", 0.5, 0.3333, 0.4691], ["N", 0.6667, 0.6667, 0.4691], ["N", 0.8333, 1.0, 0.4691], ["N", 0.6667, 0.1667, 0.4691], ["N", 0.8333, 0.5, 0.4691], ["N", 0.0, 0.8333, 0.4691], ["N", 1.0, 0.3333, 0.4691], ["Ga", 0.1667, 0.6667, 0.4278], ["Ga", 0.3333, 1.0, 0.4278], ["Ga", 0.1667, 0.1667, 0.4278], ["Ga", 0.3333, 0.5, 0.4278], ["Ga", 0.5, 0.8333, 0.4278], ["Ga", 0.5, 0.3333, 0.4278], ["Ga", 0.6667, 0.6667, 0.4278], ["Ga", 0.8333, 1.0, 0.4278], ["Ga", 0.6667, 0.1667, 0.4278], ["Ga", 0.8333, 0.5, 0.4278], ["Ga", 0.0, 0.8333, 0.4278], ["Ga", 1.0, 0.3333, 0.4278], ["N", 0.0, 0.5, 0.4143], ["N", 0.1667, 0.8333, 0.4143], ["N", 0.0, 0.0, 0.4143], ["N", 0.1667, 0.3333, 0.4143], ["N", 0.3333, 0.6667, 0.4143], ["N", 0.3333, 0.1667, 0.4143], ["N", 0.5, 0.5, 0.4143], ["N", 0.6667, 0.8333, 0.4143], ["N", 0.5, 0.0, 0.4143], ["N", 0.6667, 0.3333, 0.4143], ["N", 0.8333, 0.6667, 0.4143], ["N", 0.8333, 0.1667, 0.4143], ["Ga", 0.0, 0.5, 0.373], ["Ga", 0.1667, 0.8333, 0.373], ["Ga", 0.0, 0.0, 0.373], ["Ga", 0.1667, 0.3333, 0.373], ["Ga", 0.3333, 0.6667, 0.373], ["Ga", 0.3333, 0.1667, 0.373], ["Ga", 0.5, 0.5, 0.373], ["Ga", 0.6667, 0.8333, 0.373], ["Ga", 0.5, 0.0, 0.373], ["Ga", 0.6667, 0.3333, 0.373], ["Ga", 0.8333, 0.6667, 0.373], ["Ga", 0.8333, 0.1667, 0.373], ["N", 0.1667, 0.6667, 0.3595], ["N", 0.3333, 1.0, 0.3595], ["N", 0.1667, 0.1667, 0.3595], ["N", 0.3333, 0.5, 0.3595], ["N", 0.5, 0.8333, 0.3595], ["N", 0.5, 0.3333, 0.3595], ["N", 0.6667, 0.6667, 0.3595], ["N", 0.8333, 1.0, 0.3595], ["N", 0.6667, 0.1667, 0.3595], ["N", 0.8333, 0.5, 0.3595], ["N", 0.0, 0.8333, 0.3595], ["N", 1.0, 0.3333, 0.3595], ["H", 0.3333, 1.0, 0.3379], ["H", 0.1667, 0.1667, 0.3379], ["H", 0.3333, 0.5, 0.3379], ["H", 0.5, 0.8333, 0.3379], ["H", 0.6667, 0.6667, 0.3379], ["H", 0.6667, 0.1667, 0.3379], ["H", 0.8333, 0.5, 0.3379], ["H", 0.0, 0.8333, 0.3379], ["H", 1.0, 0.3333, 0.3379], ["Ga", 0.9959, 0.4967, 0.0011], ["Ga", 0.1665, 0.8329, 0.9988], ["Ga", 0.0015, 0.9995, 0.0069], ["Ga", 0.1655, 0.3332, 0.9994], ["Ga", 0.3302, 0.6631, 0.0006], ["Ga", 0.337, 0.1668, 0.9957], ["Ga", 0.4927, 0.4941, 0.9984], ["Ga", 0.664, 0.8301, 0.0072], ["Ga", 0.501, 0.0027, 0.999], ["Ga", 0.6655, 0.3317, 0.998], ["Ga", 0.8326, 0.6611, 0.0012], ["Ga", 0.8328, 0.1663, 0.9994], ["N", 0.1636, 0.6666, 0.0138], ["N", 0.3316, 0.0, 0.0125], ["N", 0.1697, 0.1664, 0.0126], ["N", 0.3319, 0.4989, 0.0142], ["N", 0.4988, 0.8338, 0.0135], ["N", 0.4988, 0.3307, 0.0126], ["N", 0.6642, 0.663, 0.0134], ["N", 0.8329, 0.9978, 0.0142], ["N", 0.6661, 0.1654, 0.0135], ["N", 0.8295, 0.4948, 0.0145], ["N", 0.0003, 0.8321, 0.0139], ["N", 0.9998, 0.3311, 0.0141], ["Ga", 0.1658, 0.6666, 0.0546], ["Ga", 0.333, 0.0008, 0.0537], ["Ga", 0.1705, 0.1695, 0.0547], ["Ga", 0.3334, 0.4999, 0.0546], ["Ga", 0.4974, 0.8338, 0.0553], ["Ga", 0.5002, 0.3324, 0.0536], ["Ga", 0.6656, 0.6635, 0.0552], ["Ga", 0.8334, 0.0017, 0.0563], ["Ga", 0.6662, 0.1672, 0.0542], ["Ga", 0.8322, 0.4975, 0.0549], ["Ga", 0.0008, 0.8315, 0.0554], ["Ga", 0.0005, 0.3336, 0.0547], ["N", 0.0, 0.5, 0.0683], ["N", 0.1667, 0.8333, 0.0683], ["N", 0.0, 0.0, 0.0683], ["N", 0.1667, 0.3333, 0.0683], ["N", 0.3333, 0.6667, 0.0683], ["N", 0.3333, 0.1667, 0.0683], ["N", 0.5, 0.5, 0.0683], ["N", 0.6667, 0.8333, 0.0683], ["N", 0.5, 0.0, 0.0683], ["N", 0.6667, 0.3333, 0.0683], ["N", 0.8333, 0.6667, 0.0683], ["N", 0.8333, 0.1667, 0.0683], ["Ga", 0.0, 0.5, 0.1096], ["Ga", 0.1667, 0.8333, 0.1096], ["Ga", 0.0, 0.0, 0.1096], ["Ga", 0.1667, 0.3333, 0.1096], ["Ga", 0.3333, 0.6667, 0.1096], ["Ga", 0.3333, 0.1667, 0.1096], ["Ga", 0.5, 0.5, 0.1096], ["Ga", 0.6667, 0.8333, 0.1096], ["Ga", 0.5, 0.0, 0.1096], ["Ga", 0.6667, 0.3333, 0.1096], ["Ga", 0.8333, 0.6667, 0.1096], ["Ga", 0.8333, 0.1667, 0.1096], ["N", 0.1667, 0.6667, 0.1232], ["N", 0.3333, 1.0, 0.1232], ["N", 0.1667, 0.1667, 0.1232], ["N", 0.3333, 0.5, 0.1232], ["N", 0.5, 0.8333, 0.1232], ["N", 0.5, 0.3333, 0.1232], ["N", 0.6667, 0.6667, 0.1232], ["N", 0.8333, 1.0, 0.1232], ["N", 0.6667, 0.1667, 0.1232], ["N", 0.8333, 0.5, 0.1232], ["N", 0.0, 0.8333, 0.1232], ["N", 1.0, 0.3333, 0.1232], ["Ga", 0.1667, 0.6667, 0.1645], ["Ga", 0.3333, 1.0, 0.1645], ["Ga", 0.1667, 0.1667, 0.1645], ["Ga", 0.3333, 0.5, 0.1645], ["Ga", 0.5, 0.8333, 0.1645], ["Ga", 0.5, 0.3333, 0.1645], ["Ga", 0.6667, 0.6667, 0.1645], ["Ga", 0.8333, 1.0, 0.1645], ["Ga", 0.6667, 0.1667, 0.1645], ["Ga", 0.8333, 0.5, 0.1645], ["Ga", 0.0, 0.8333, 0.1645], ["Ga", 1.0, 0.3333, 0.1645], ["N", 0.0, 0.5, 0.178], ["N", 0.1667, 0.8333, 0.178], ["N", 0.0, 0.0, 0.178], ["N", 0.1667, 0.3333, 0.178], ["N", 0.3333, 0.6667, 0.178], ["N", 0.3333, 0.1667, 0.178], ["N", 0.5, 0.5, 0.178], ["N", 0.6667, 0.8333, 0.178], ["N", 0.5, 0.0, 0.178], ["N", 0.6667, 0.3333, 0.178], ["N", 0.8333, 0.6667, 0.178], ["N", 0.8333, 0.1667, 0.178], ["Ga", 0.0, 0.5, 0.2193], ["Ga", 0.1667, 0.8333, 0.2193], ["Ga", 0.0, 0.0, 0.2193], ["Ga", 0.1667, 0.3333, 0.2193], ["Ga", 0.3333, 0.6667, 0.2193], ["Ga", 0.3333, 0.1667, 0.2193], ["Ga", 0.5, 0.5, 0.2193], ["Ga", 0.6667, 0.8333, 0.2193], ["Ga", 0.5, 0.0, 0.2193], ["Ga", 0.6667, 0.3333, 0.2193], ["Ga", 0.8333, 0.6667, 0.2193], ["Ga", 0.8333, 0.1667, 0.2193], ["N", 0.1667, 0.6667, 0.2328], ["N", 0.3333, 1.0, 0.2328], ["N", 0.1667, 0.1667, 0.2328], ["N", 0.3333, 0.5, 0.2328], ["N", 0.5, 0.8333, 0.2328], ["N", 0.5, 0.3333, 0.2328], ["N", 0.6667, 0.6667, 0.2328], ["N", 0.8333, 1.0, 0.2328], ["N", 0.6667, 0.1667, 0.2328], ["N", 0.8333, 0.5, 0.2328], ["N", 0.0, 0.8333, 0.2328], ["N", 1.0, 0.3333, 0.2328], ["H", 0.3333, 1.0, 0.2543], ["H", 0.1667, 0.1667, 0.2543], ["H", 0.3333, 0.5, 0.2543], ["H", 0.5, 0.8333, 0.2543], ["H", 0.6667, 0.6667, 0.2543], ["H", 0.6667, 0.1667, 0.2543], ["H", 0.8333, 0.5, 0.2543], ["H", 0.0, 0.8333, 0.2543], ["H", 1.0, 0.3333, 0.2543], ["O", 0.5066, 0.5071, 0.6316], ["O", 0.6762, 0.1979, 0.9107], ["O", 0.0057, 0.5193, 0.6326], ["O", 0.5801, 0.393, 0.6869], ["O", 0.3598, 0.7687, 0.7362], ["La", 0.1437, 0.0923, 0.6598], ["O", 0.003, 0.8015, 0.7964], ["Sc", 0.7515, 0.4764, 0.7161], ["O", 0.5783, 0.8098, 0.8325], ["O", 0.5893, 0.5777, 0.8482], ["O", 0.8467, 0.6083, 0.6851], ["O", 0.1106, 0.3077, 0.8057], ["O", 0.0225, 0.9237, 0.862], ["Sc", 0.7893, 0.7999, 0.7638], ["O", 0.0521, 0.8729, 0.6813], ["O", 0.7101, 0.6302, 0.7922], ["Sc", 0.2525, 0.3633, 0.7729], ["Sc", 0.0132, 0.6979, 0.656], ["Sc", 0.1655, 0.4947, 0.9409], ["O", 0.4186, 0.4513, 0.7407], ["O", 0.3561, 0.0926, 0.6989], ["O", 0.1883, 0.079, 0.8141], ["O", 0.3453, 0.1746, 0.9568], ["Sc", 0.3979, 0.2914, 0.7132], ["O", 0.2379, 0.6626, 0.8533], ["Sc", 0.4081, 0.7705, 0.776], ["O", 0.9139, 0.7197, 0.9097], ["Sc", 0.9986, 0.6574, 0.9385], ["La", 0.4346, 0.875, 0.8606], ["O", 0.9026, 0.9935, 0.7802], ["La", 0.7902, 0.235, 0.8675], ["O", 0.825, 0.1797, 0.6315], ["O", 0.8476, 0.675, 0.6307], ["O", 0.9259, 0.5187, 0.7422], ["O", 0.35, 0.6024, 0.685], ["O", 0.0105, 0.3803, 0.8529], ["Sc", 0.9084, 0.3686, 0.7693], ["La", 0.5315, 0.1792, 0.6583], ["O", 0.7352, 0.3983, 0.7852], ["O", 0.7178, 0.6108, 0.7369], ["O", 0.681, 0.729, 0.6764], ["Sc", 0.5878, 0.4456, 0.7679], ["O", 0.597, 0.7002, 0.8979], ["La", 0.7569, 0.8044, 0.8626], ["Sc", 0.5063, 0.1531, 0.9341], ["O", 0.5868, 0.7697, 0.7744], ["O", 0.4849, 0.3877, 0.9062], ["O", 0.6693, 0.3175, 0.9594], ["O", 0.3463, 0.6437, 0.6295], ["Sc", 0.5267, 0.6074, 0.8105], ["O", 0.3116, 0.944, 0.8361], ["O", 0.9269, 0.0242, 0.6874], ["Sc", 0.6807, 0.547, 0.6552], ["Sc", 0.153, 0.5045, 0.8817], ["Sc", 0.1148, 0.888, 0.8302], ["O", 0.2877, 0.0051, 0.7641], ["O", 0.4836, 0.9967, 0.9607], ["Sc", 0.3236, 0.8273, 0.9396], ["O", 0.0156, 0.528, 0.7985], ["O", 0.5203, 0.9867, 0.6303], ["O", 0.7782, 0.1671, 0.7568], ["La", 0.6674, 0.5832, 0.9294], ["O", 0.171, 0.667, 0.9166], ["O", 0.9874, 0.4873, 0.9622], ["O", 0.2855, 0.3146, 0.6829], ["O", 0.8467, 0.6593, 0.9637], ["O", 0.183, 0.1707, 0.9036], ["O", 0.5812, 0.0031, 0.6891], ["O", 0.319, 0.6695, 0.9627], ["O", 0.5708, 0.2975, 0.738], ["La", 0.948, 0.1279, 0.732], ["O", 0.366, 0.9767, 0.9091], ["La", 0.1357, 0.959, 0.9052], ["Sc", 0.8312, 0.2927, 0.9398], ["O", 0.3451, 0.1578, 0.6312], ["La", 0.1417, 0.5213, 0.7141], ["La", 0.0986, 0.1929, 0.8467], ["O", 0.6723, 0.3709, 0.6319], ["Sc", 0.8659, 0.8104, 0.7008], ["O", 0.751, 0.8748, 0.7278], ["La", 0.5512, 0.0709, 0.7346], ["Sc", 0.1047, 0.0073, 0.7743], ["Sc", 0.9859, 0.3448, 0.6486], ["La", 0.4343, 0.1283, 0.8049], ["O", 0.8369, 0.1505, 0.9622], ["O", 0.9871, 0.8675, 0.7397], ["O", 0.3282, 0.5788, 0.7946], ["Sc", 0.1553, 0.4993, 0.821], ["O", 0.9516, 0.9971, 0.6297], ["O", 0.1499, 0.6981, 0.6865], ["O", 0.6062, 0.1077, 0.8368], ["O", 0.27, 0.4334, 0.8557], ["O", 0.1823, 0.8303, 0.632], ["Sc", 0.338, 0.4734, 0.6537], ["La", 0.5319, 0.6778, 0.7187], ["Sc", 0.4444, 0.5073, 0.879], ["O", 0.4868, 0.4921, 0.9607], ["O", 0.8425, 0.061, 0.8524], ["La", 0.7196, 0.0153, 0.8036], ["O", 0.9879, 0.3861, 0.9114], ["O", 0.1559, 0.3351, 0.6324], ["Sc", 0.3127, 0.3212, 0.9322], ["O", 0.2867, 0.4817, 0.911], ["O", 0.4338, 0.3876, 0.7957], ["O", 0.1579, 0.8287, 0.9593], ["O", 0.0799, 0.3707, 0.7515], ["O", 0.9769, 0.3316, 0.6893], ["La", 0.3576, 0.8021, 0.6604], ["Sc", 0.8918, 0.5995, 0.7841], ["La", 0.1884, 0.8791, 0.7208], ["O", 0.5089, 0.978, 0.7829], ["O", 0.1767, 0.3399, 0.9614], ["O", 0.176, 0.182, 0.75], ["La", 0.7473, 0.9687, 0.6585]]}, "definitions": "The barrier for holes is the channel's valence edge less the insulator's, and that for electrons is the insulator's conduction edge less the channel's. By our own rule, the glass's valence edge passes over one filled level for every 20 anions, which in oxides usually puts it 0.2 to 0.7 eV under the highest, and with nitrogen can put it further. Its conduction edge passes over up to as many empty levels that are spread over fewer than ten atoms.", "run_times": ["r²SCAN and HSE06 on the channel's crystal (4 atoms): 11 s on 16 vCPUs (Intel Xeon).", "melt, quench and vibrations of the glass with PET-MAD, 6 runs (100 atoms): 1,692 to 2,012 s each on 4 vCPUs (AMD EPYC).", "r²SCAN relaxation of the glass in the DFT code, 6 runs (100 atoms): 200 to 399 s each on 16 vCPUs (AMD EPYC, Intel Xeon).", "levels of the glass in the DFT code, once with HSE06 and twice with dielectric-dependent PBE0, 6 runs (100 atoms): 235 to 506 s each on 16 vCPUs (AMD EPYC, Intel Xeon).", "melt and quench of the insulator on the channel with PET-MAD, 10 runs (282 atoms): 1,252 to 2,584 s each on 16 vCPUs (AMD EPYC).", "r²SCAN relaxation of the stack in the DFT code, 10 runs (372 atoms): 445 to 986 s each on 16 vCPUs (Intel Xeon)."]}